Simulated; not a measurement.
{"formula": "GdSb2O4I", "space_group": "P4/mmm", "property": "refractive index and optical absorption", "method": {"name": "r²SCAN by independent particles, moved to HSE06's gap, without excitons, local fields, phonons or spin–orbit coupling", "program": "dft", "known_error": "We have no test on magnets, and in our tests on 54 other crystals with direct gaps over 1.2 eV, it missed the refractive index measured below the gap by 3% on average."}, "notes": ["Spin–orbit coupling, which is left out, narrows the band gap by an estimated 0.14 eV, and may move the onsets by as much.", "The onsets share the error of HSE06's gap. In our tests on 31 oxides and halides of Zn, Cd, Ga, In, Ge, Sn or Sb, HSE06's gap was nearly always narrower than the measured one, by 0.55 eV on average.", "The remaining notes are on the crystal's structure and ground state.", "With spin–orbit coupling a gap in r²SCAN is usually too narrow, so it needn't be nearer the real one than the gap without.", "r²SCAN can choose the wrong magnetic order, or give one to a crystal that really has none."], "caution": "Some of these results are doubtful; see the notes after them.", "structure": {"cell": {"a": 3.844, "c": 9.55}, "sites": [["Gd", "1a", 0, 0, 0], ["Sb", "2h", 0.5, 0.5, 0.2561], ["O", "4i", 0, 0.5, 0.1498], ["I", "1b", 0, 0, 0.5]], "relaxed_in": "r²SCAN", "starting_structure": "a calculated one, made by putting other elements into a structure from the Materials Project or the Crystallography Open Database and relaxing it with the learned potential PET-OMat"}, "values": {"refractive_index_at_long_wavelengths": 2.61, "electronic_permittivity": 6.83, "refractive_index_at_589_nm": 2.97, "refractive_index_at_589_nm_by_polarisation": {"across c": 3.05, "along c": 2.81}, "birefringence_at_long_wavelengths": 0.142, "birefringence_at_589_nm": 0.244, "abbe_number": null, "onset_of_direct_absorption_at_1_per_μm_eV": 2.01, "onset_above_band_gap_eV": 0.63, "onset_of_direct_absorption_at_10_per_μm_eV": 2.65, "direct_absorption_at_589_nm_per_μm": 2.2, "efficiency_of_an_ideal_solar_cell_0.5_μm_thick_by_direct_absorption_percent": 13.6}, "ground_state": {"method": "r²SCAN", "program": "dft", "energy_above_hull_meV_per_atom": 26, "magnetic_order": "antiferromagnetic"}, "notes_on_the_results": {"notes": ["Every transition is moved up by 0.42 eV, which makes the least direct gap 1.98 eV, as in HSE06. The band gap in HSE06 is 1.38 eV, and without phonons nothing is absorbed between the two.", "The transition across r²SCAN's least direct gap is allowed: its Kane energy 2|p|²/m is 3.98 eV, as a mean over polarisations (6.0 across c and 0.00 along c). That is summed over the 2 transitions within about 0.03 eV of the lowest.", "Some polarisation reaches 1 per μm at 2.00 eV, and at 2.49 eV all of them do, a spread of 0.49 eV. By axis, it is first reached at 2.00 eV across c and 2.49 eV along c.", "Up to 9 eV, the mean ε₂, smoothed by 0.1 eV, has peaks of 6.9 at 3.9 eV, 11 at 5.8 eV and 4.8 at 8.0 eV.", "Light of 589 nm lies above the direct gap, so the index there is the real part of a complex one, which we haven't tested and which can change fast with the wavelength. The mean index rises by 0.2625 from 656 to 486 nm, for an Abbe number of 7.5, which doesn't count, since the crystal absorbs at or near those wavelengths.", "Sunlight (AM1.5G) offers 33.8 mA/cm² above the band gap of 1.38 eV, of which a film 500 nm thick on a mirror, with no reflection at its front, absorbs 14.0 by direct transitions. With only the radiative loss of a perfect absorber with that gap, a film's efficiency would be 13.6%. With so indirect a gap a real film also absorbs with a phonon's help, as silicon does, and could be far more efficient.", "In a magnet one shift for all transitions is crude, and those within an ion's own shell, which colour many such crystals, are missing. If p, d or f levels of Sb and I form a band edge, spin–orbit coupling mixes them, which can shrink the spread between polarisations. r²SCAN misplaces the f levels of Gd, so the transitions from or to them are unreliable.", "The remaining notes are on the crystal's structure and ground state.", "At its size, the gap in r²SCAN is typically 20 to 40% too narrow, by our tests, and can be under half the real one."]}, "run_times": {"this_property": ["HSE06 single point with band energies (16 atoms, 32 k-points, bands at 2 k-points, spin-polarised): 25 s on 16 vCPUs (AMD EPYC).", "PBEsol+U single point (16 atoms, 9 k-points, spin-polarised): 15 s on 4 vCPUs (AMD EPYC 7R43).", "HSE06 single point (16 atoms, 32 k-points, spin-polarised): 13 s on 16 vCPUs (AMD EPYC).", "r²SCAN single point with independent-particle optics (16 atoms, 128 k-points, 64-point k-mesh for the optics, 170 bands, k·p interpolation between the k-points, spin-polarised): 4.6 min on 4 vCPUs (Intel Xeon).", "r²SCAN single point with independent-particle optics (16 atoms, 128 k-points, 1 k-point for the optics, 49 empty bands, spin-polarised): 1.8 min on 4 vCPUs (Intel Xeon).", "Together these used 37 vCPU-minutes."]}}